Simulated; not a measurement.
{"formula": "Ba2IrPdGe", "space_group": "P4/nmm", "property": "relaxed structure and formation energy", "method": {"name": "r²SCAN", "program": "our DFT code", "known_error": "On alloys and other crystals with few anions or none in our tests, it missed measured formation enthalpies by 0.05 eV per atom and volumes by 1.5% on average. Its competing phases and elements may have used any of our builds. Put on one zero, their energies agreed within 0.13 meV per atom in nine of ten, but about one magnetic run in fifty ended in another state."}, "notes": ["A learned potential took the relaxation's first steps, and DFT finished it. No distortion of lower symmetry was looked for, except any that an order of spins or orbitals brings, so the crystal may be unstable against one.", "The values with spin–orbit coupling rest on a further run, with no atom moved. All the others leave it out. In our tests on six compounds, our DFT code and VASP differed by 0.01 eV per atom on average in the coupling's effect on the formation energy.", "The hull is built from a list of measured and predicted phases of these elements, in the same method. Most of those were relaxed by a learned potential and then loosely by DFT, which in a few left the potential's cell as it was.", "In our tests the cohesive energies of 22 transition metals missed by 0.4 eV per atom on average, and a compound carries its elements' errors in proportion.", "The states at the Fermi level are averaged over about 0.1 eV.", "A label such as Ba1 counts that element's sites, in the structure's order.", "Our list of phases has no other structure of this formula, so none was compared."], "structure": {"origin_choice": 2, "cell": {"a": 4.336, "c": 15.532}, "sites": [["Ba", "2c", 0.25, 0.25, 0.1757], ["Ba", "2c", 0.25, 0.25, 0.5968], ["Ir", "2a", 0.75, 0.25, 0], ["Pd", "2c", 0.25, 0.25, 0.3827], ["Ge", "2c", 0.25, 0.25, 0.9194]], "relaxed_in": "r²SCAN", "before_relaxation": {"source": "a calculated one from the Alexandria database", "space_group": "P4/nmm", "origin_choice": 2, "cell": {"a": 4.385, "c": 15.618}, "sites": [["Ba", "2c", 0.25, 0.25, 0.1751], ["Ba", "2c", 0.25, 0.25, 0.5969], ["Ir", "2a", 0.75, 0.25, 0], ["Pd", "2c", 0.25, 0.25, 0.3818], ["Ge", "2c", 0.25, 0.25, 0.9188]]}}, "values": {"formation_energy_eV_per_atom": -0.59, "energy_above_hull_meV_per_atom": 49, "cohesive_energy_eV_per_atom": 4.43, "band_gap_eV": 0.0, "states_at_fermi_level_per_eV_per_atom": 0.31, "unenhanced_sommerfeld_coefficient_mJ_per_K2_per_mol_of_atoms": 0.73, "density_g_per_cm3": 7.35, "volume_Å3_per_atom": 29.2, "magnetic_order": "none", "formation_energy_with_spin_orbit_eV_per_atom": -0.577, "band_gap_with_spin_orbit_eV": 0.0, "states_at_fermi_level_with_spin_orbit_per_eV_per_atom": 0.33, "dimensions_of_bonding": 3, "is_polar": false, "nearest_neighbours_Å": {"Ir–Ge": 2.5, "Ba–Pd": 3.08}, "neighbours": {"Ba1": "1 Pd at 3.22 Å and 4 Ge at 3.40 Å [1 more Ge at 3.98 Å]", "Ba2": "5 Pd (4 at 3.08 and 1 at 3.33 Å) [square pyramid]", "Ir": "4 Ge at 2.50 Å and 4 Ir at 3.07 Å", "Pd": "6 Ba (4 at 3.08, 1 at 3.22 and 1 at 3.33 Å) [octahedron, angles 84 to 96°]", "Ge": "4 Ir at 2.50 Å and 4 Ba at 3.40 Å [1 more Ba at 3.98 Å]"}, "shortest_distances_of_other_pairs_Å": {"Ba–Ir": 3.48, "Ge–Ge": 3.96}, "lowest_mixture_of_other_formulas": [{"formula": "BaIrGe", "space_group": "P4/nmm", "share_of_atoms": 0.6, "formation_energy_eV_per_atom": -0.674, "structure_is_from": "OQMD"}, {"formula": "BaPd", "space_group": "P6_3/mmc", "share_of_atoms": 0.4, "formation_energy_eV_per_atom": -0.589, "structure_is_from": "the Materials Project"}], "energy_above_that_mixture_meV_per_atom": 49}, "notes_on_the_results": {"notes": ["The formation energy is relative to bcc Ba, fcc Ir, fcc Pd (ferromagnetic in r²SCAN, unlike the real metal; the moments lower that metal by about 10 meV per Pd atom) and diamond Ge.", "No lower state came from starting with parallel spins."]}, "run_times": {"relaxation_and_ground_state": ["The learned potential PET-MAD, first guess at the structure, which DFT may not use (10 atoms): 11 s on 4 vCPUs (AMD EPYC).", "Our DFT code, r²SCAN single point, 5 runs (10 atoms): from 10 s (32 k-points, spin-polarised) to 25 s (128 k-points, spin-polarised, light settings) on 4 vCPUs, summing to 79 s.", "Our DFT code, r²SCAN relaxation (10 atoms, 144 k-points, 6 steps): 10 s on 16 vCPUs (AMD EPYC).", "Our DFT code, r²SCAN single point with band energies (10 atoms, 243 k-points, bands at 102 k-points): 12 s on 16 vCPUs (AMD EPYC).", "Our DFT code, r²SCAN single point with density of states (10 atoms, 98 k-points, 784-point k-mesh for the density of states): 7 s on 16 vCPUs (AMD EPYC).", "Our DFT code, r²SCAN+SOC single point with density of states (10 atoms, 98 k-points, 784-point k-mesh for the density of states): 24 s on 16 vCPUs (AMD EPYC).", "Together these used 20 vCPU-minutes."]}}